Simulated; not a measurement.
{"material": "amorphous SiO₂/largely crystalline HfO₂ with an oxide layer of 50% Ge and 50% Ra", "family": "dipole layers between amorphous silica and largely crystalline hafnia", "design": {"dopant": "Ra", "codopant": "Ge", "share": 50}, "added_cations_1e14_per_cm2": {"Ge": 3.63, "Ra": 3.63}, "method": "Learned potentials made this structure. NEP89 quenched the two films, and PET-MAD relaxed them, and then, with every mass set to 25 u, melted the middle of the stack at 5000 K, held it at 3200 K for 4.5 ps, cooled it to 1400 K in 9 ps and then to 100 K, and relaxed it. r²SCAN at 500 eV (PAW, Γ point, dipole correction) then relaxed it for up to 12 steps, towards 0.12 eV/Å. Atoms tagged 0 stayed where the potentials put them, and those tagged 2 moved as one body. The undoped stacks' and crystalline oxides' values were calculated beforehand in the DFT code, with the same PAW files. A threshold shift is the vacuum step of a blank, which is the same stack with a layer of HfO₂, less this stack's.", "check_against_measurements": "This method missed its check: for six elements, differences between mean shifts were 0.32 V off, where 0.25 was allowed and predicting no change gives 0.44. That supports a large change's direction, and not its size. The other quantities are unchecked. No measured shift was compared for Ge. No measured shift was compared for Ra.", "limits": "There is no silicon channel, gate metal or fixed charge, and the layer was put at the interface by hand. The potentials have no explicit long-range electrostatics. PET-MAD's energies favour large dipoles more than r²SCAN's do, so it probably exaggerates differences between layers. The slab's free faces can set its gap. The melt's height is fixed by an assumed volume for each oxide, which the added thickness mostly repeats.", "note": "This is one small glass. Its step scatters from glass to glass by 0.6 to 1.2 V, depending on the layer, so only the mean of many is a prediction. A state's shares are as the DFT code divides it among the atoms, and another division would give other shares.", "zero_of_the_shifts": "The blank only adds HfO₂ to HfO₂, which should shift nothing, yet its vacuum step lies 0.26 ± 0.05 V from that of the stack with no layer, for an unknown cause. So the zero of these shifts is unsure by about that much, and those from the blank were mostly more negative than the measured ones.", "threshold_shift_of_all_cells_V": {"mean": -0.895, "standard_error": 0.082, "cells": 118, "mean_from_the_stack_with_no_layer": -0.644}, "r2SCAN": {"vacuum_step_hafnia_less_silica_eV": -0.359, "slab_gap_eV": 3.8, "highest_filled_state_shares": {"Si": 0.0, "O": 0.95, "Hf": 0.04, "Ra": 0.01, "Ge": 0.0}, "lowest_empty_state_shares": {"Si": 0.05, "O": 0.64, "Hf": 0.09, "Ra": 0.08, "Ge": 0.14}, "threshold_shift_V": -0.603, "largest_force_left_eV_per_angstrom": 0.223, "dopants": {"Ge": {"effective_coordination_number": 4.11, "oxygen_bond_angstrom": 1.779, "share_of_its_oxygens_on_Si": 0.33, "share_of_its_oxygens_on_Hf": 0.47}, "Ra": {"effective_coordination_number": 5.56, "oxygen_bond_angstrom": 2.797, "share_of_its_oxygens_on_Si": 0.33, "share_of_its_oxygens_on_Hf": 0.57}}, "Si_O_Si_bridges": 44, "oxygens_on_one_Si": 8, "O_O_bonds": 0}, "structure_from_the_learned_potentials": {"cell_angstrom": [10.5, 10.5, 30.0], "elements": "Si O Si O O Si Si O Si O O O O Si O Si O O O O Si O Si O O Si Si Si O O O O Si O O Si O O O Si O O O Si O Si O O O O O O O Si Si O O O O O O O Si Si Si O Si O O Si O O Hf Hf Hf Hf Hf O O O Hf Hf O Hf Hf O O O O O O Hf O O O O O O Hf Hf O Hf O O O O O O Hf O O O Hf O Hf O Hf Hf O O O O O Hf O Hf O O O O O Hf Hf O Hf Hf O O O O O O O O Ra O O O Ge O Ra O O O O O O O Ra Ge Ge Ra Ge O", "tags": "11110010100100000000010111100001010100101010001010110011000111111111001122212222211122112112121211111212111212122212112122121212122112212111212211111111111111111111", "positions_angstrom": [[6.838, 4.74, 9.313], [4.087, 1.63, 10.047], [2.605, 1.994, 10.523], [0.118, 1.554, 15.544], [0.617, 8.298, 5.974], [5.634, 7.336, 8.655], [3.844, 4.691, 10.474], [6.863, 6.361, 9.104], [0.526, 9.434, 12.403], [8.092, 10.269, 8.05], [0.619, 5.64, 6.11], [5.065, 8.062, 10.03], [3.835, 1.949, 5.484], [0.667, 4.243, 6.94], [4.625, 6.351, 7.829], [8.202, 0.136, 6.456], [4.425, 3.103, 7.725], [7.179, 9.641, 5.644], [0.771, 4.534, 8.538], [8.822, 2.155, 8.684], [4.677, 1.736, 8.564], [5.298, 4.364, 9.797], [8.435, 2.931, 7.318], [2.661, 9.218, 9.867], [3.368, 7.568, 11.976], [3.288, 6.22, 12.915], [3.183, 0.249, 12.763], [1.352, 7.004, 6.57], [7.817, 1.752, 6.333], [5.42, 7.312, 5.482], [9.778, 3.491, 6.618], [0.364, 9.741, 10.825], [3.579, 0.453, 6.127], [7.851, 4.157, 13.57], [2.006, 3.444, 6.507], [3.791, 8.65, 10.873], [9.753, 10.49, 5.976], [1.272, 7.04, 8.203], [2.988, 5.824, 9.692], [5.799, 8.831, 6.049], [4.274, 9.937, 11.819], [2.869, 7.014, 6.021], [1.999, 9.666, 13.054], [7.788, 0.97, 9.099], [6.238, 1.427, 8.888], [0.658, 9.84, 6.472], [7.711, 4.54, 10.711], [2.009, 0.063, 5.917], [0.582, 6.41, 10.516], [0.725, 9.852, 8.081], [7.938, 0.467, 10.591], [10.292, 9.505, 15.679], [3.978, 0.544, 7.705], [3.627, 3.347, 6.33], [0.394, 6.382, 12.106], [1.551, 1.221, 9.588], [5.976, 8.555, 7.642], [4.214, 4.76, 5.731], [7.401, 4.099, 7.841], [1.69, 5.826, 12.88], [10.087, 10.471, 13.238], [2.635, 3.586, 10.506], [8.115, 5.047, 12.208], [1.413, 5.859, 9.267], [9.808, 0.302, 14.811], [4.123, 5.107, 12.016], [1.309, 10.107, 9.544], [0.028, 7.901, 12.628], [4.566, 9.791, 5.566], [4.319, 6.324, 6.226], [9.693, 5.356, 12.312], [7.357, 6.421, 12.859], [6.789, 4.329, 22.986], [9.377, 2.576, 24.084], [4.126, 9.578, 24.077], [2.261, 7.492, 18.988], [9.379, 9.575, 24.082], [8.23, 0.829, 24.51], [5.38, 6.077, 22.501], [2.658, 6.078, 22.697], [1.543, 4.329, 22.988], [5.478, 6.033, 20.342], [4.007, 4.539, 20.382], [10.324, 2.64, 20.488], [9.376, 6.074, 24.084], [5.42, 4.332, 24.461], [9.064, 9.422, 18.638], [1.043, 5.951, 19.535], [0.17, 7.831, 24.45], [6.445, 7.796, 20.901], [6.467, 4.26, 20.879], [1.543, 7.829, 22.981], [9.19, 7.966, 20.96], [8.228, 4.329, 24.512], [2.872, 9.393, 18.334], [0.169, 4.324, 24.458], [6.214, 5.188, 15.583], [3.487, 2.657, 18.783], [1.723, 9.583, 16.59], [2.612, 0.861, 19.036], [3.044, 5.793, 17.937], [6.792, 7.824, 22.982], [8.216, 0.619, 14.747], [2.656, 2.581, 22.701], [9.176, 0.945, 20.321], [0.894, 7.925, 17.405], [0.777, 0.31, 17.993], [0.131, 2.571, 22.502], [2.42, 4.359, 19.219], [7.91, 6.075, 22.69], [0.645, 2.891, 18.406], [5.377, 2.587, 22.501], [6.793, 0.829, 22.983], [2.656, 9.579, 22.689], [10.168, 9.546, 20.407], [5.419, 0.83, 24.449], [5.212, 9.376, 20.4], [7.537, 0.617, 19.064], [8.23, 7.822, 24.51], [1.32, 8.335, 20.554], [7.905, 2.58, 22.696], [2.979, 7.832, 24.508], [1.288, 0.902, 20.625], [4.126, 2.58, 24.087], [6.55, 0.737, 20.871], [1.54, 0.828, 22.983], [4.073, 0.643, 20.333], [2.979, 0.827, 24.508], [1.396, 3.886, 20.885], [0.128, 9.58, 22.497], [5.42, 7.829, 24.453], [9.264, 8.006, 17.18], [5.191, 2.653, 20.342], [2.979, 4.332, 24.518], [4.128, 6.079, 24.086], [9.775, 6.172, 20.414], [5.379, 9.574, 22.494], [5.714, 0.902, 16.339], [8.686, 1.625, 17.565], [6.028, 5.82, 18.506], [0.135, 6.074, 22.504], [6.415, 2.318, 18.84], [0.17, 0.824, 24.456], [7.902, 9.576, 22.7], [3.954, 3.923, 15.683], [3.35, 9.109, 15.535], [4.077, 7.645, 19.931], [2.427, 1.463, 12.025], [6.928, 10.316, 15.609], [2.968, 0.885, 16.633], [5.231, 7.466, 16.729], [6.158, 9.704, 18.726], [5.721, 9.674, 14.512], [3.794, 6.194, 14.403], [3.81, 1.009, 14.038], [7.576, 8.954, 16.437], [8.64, 6.491, 15.641], [9.183, 4.237, 20.27], [7.188, 9.272, 12.103], [10.388, 1.668, 17.336], [4.252, 0.158, 15.532], [7.872, 4.323, 17.737], [7.527, 5.668, 14.566], [9.062, 6.592, 18.533]]}, "structure_after_r2SCAN": {"cell_angstrom": [10.5, 10.5, 30.0], "elements": "Si O Si O O Si Si O Si O O O O Si O Si O O O O Si O Si O O Si Si Si O O O O Si O O Si O O O Si O O O Si O Si O O O O O O O Si Si O O O O O O O Si Si Si O Si O O Si O O Hf Hf Hf Hf Hf O O O Hf Hf O Hf Hf O O O O O O Hf O O O O O O Hf Hf O Hf O O O O O O Hf O O O Hf O Hf O Hf Hf O O O O O Hf O Hf O O O O O Hf Hf O Hf Hf O O O O O O O O Ra O O O Ge O Ra O O O O O O O Ra Ge Ge Ra Ge O", "tags": "11110010100100000000010111100001010100101010001010110011000111111111001122212222211122112112121211111212111212122212112122121212122112212111212211111111111111111111", "positions_angstrom": [[6.81, 4.726, 9.284], [4.117, 1.559, 10.05], [2.673, 1.894, 10.641], [-0.506, 0.866, 15.607], [0.617, 8.298, 5.974], [5.634, 7.336, 8.655], [3.799, 4.608, 10.429], [6.863, 6.361, 9.104], [0.311, 9.258, 12.288], [8.092, 10.269, 8.05], [0.619, 5.64, 6.11], [5.001, 7.982, 10.034], [3.835, 1.949, 5.484], [0.667, 4.243, 6.94], [4.625, 6.351, 7.829], [8.202, 0.136, 6.456], [4.425, 3.103, 7.725], [7.179, 9.641, 5.644], [0.771, 4.534, 8.538], [8.822, 2.155, 8.684], [4.677, 1.736, 8.564], [5.262, 4.363, 9.742], [8.435, 2.931, 7.318], [2.55, 8.992, 9.908], [3.343, 7.392, 12.055], [3.19, 5.982, 12.915], [3.106, 0.065, 12.803], [1.352, 7.004, 6.57], [7.817, 1.752, 6.333], [5.42, 7.312, 5.482], [9.778, 3.491, 6.618], [0.151, 9.495, 10.696], [3.579, 0.453, 6.127], [7.839, 3.514, 13.284], [2.006, 3.444, 6.507], [3.703, 8.471, 10.922], [9.753, 10.49, 5.976], [1.272, 7.04, 8.203], [2.938, 5.775, 9.701], [5.799, 8.831, 6.049], [4.168, 9.795, 11.806], [2.869, 7.014, 6.021], [1.786, 9.637, 12.822], [7.788, 0.97, 9.099], [6.238, 1.427, 8.888], [0.658, 9.84, 6.472], [7.705, 4.394, 10.603], [2.009, 0.063, 5.917], [0.466, 6.325, 10.48], [0.725, 9.852, 8.081], [7.916, 0.437, 10.574], [10.081, 8.766, 15.321], [3.978, 0.544, 7.705], [3.627, 3.347, 6.33], [0.268, 6.209, 12.069], [1.566, 1.018, 9.877], [5.976, 8.555, 7.642], [4.214, 4.76, 5.731], [7.401, 4.099, 7.841], [1.585, 5.628, 12.772], [9.783, 10.202, 13.11], [2.611, 3.472, 10.418], [8.032, 4.692, 12.169], [1.375, 5.854, 9.269], [9.434, -0.396, 14.709], [4.059, 4.938, 11.976], [1.248, 9.945, 9.592], [-0.086, 7.717, 12.588], [4.566, 9.791, 5.566], [4.319, 6.324, 6.226], [9.562, 5.199, 12.286], [7.092, 5.814, 12.966], [6.161, 2.949, 22.971], [8.749, 1.195, 24.07], [3.498, 8.198, 24.062], [1.701, 6.241, 18.8], [8.751, 8.195, 24.067], [7.602, -0.551, 24.495], [4.752, 4.696, 22.486], [2.031, 4.698, 22.682], [0.915, 2.948, 22.973], [4.855, 4.702, 20.276], [3.371, 3.255, 20.321], [9.685, 1.334, 20.481], [8.748, 4.694, 24.069], [4.792, 2.951, 24.446], [8.531, 8.125, 18.609], [0.552, 4.754, 19.615], [-0.458, 6.45, 24.436], [5.851, 6.421, 20.895], [5.808, 2.922, 20.865], [0.915, 6.449, 22.966], [8.658, 6.588, 20.933], [7.601, 2.948, 24.497], [2.424, 8.098, 18.134], [-0.458, 2.944, 24.443], [5.821, 4.08, 15.322], [2.811, 1.293, 18.939], [1.316, 8.48, 16.4], [2.043, -0.534, 19.071], [2.351, 4.458, 17.806], [6.164, 6.443, 22.967], [7.8, -0.4, 14.642], [2.028, 1.2, 22.686], [8.542, -0.341, 20.288], [0.377, 6.768, 17.151], [0.289, -0.848, 17.829], [-0.496, 1.19, 22.487], [1.767, 3.066, 19.187], [7.282, 4.694, 22.676], [-0.015, 1.75, 18.453], [4.749, 1.206, 22.486], [6.165, -0.552, 22.968], [2.028, 8.199, 22.674], [9.535, 8.254, 20.387], [4.791, -0.55, 24.434], [4.668, 8.024, 20.377], [6.909, -0.662, 19.02], [7.602, 6.441, 24.495], [0.749, 7.28, 20.224], [7.277, 1.2, 22.681], [2.352, 6.452, 24.493], [0.65, -0.41, 20.602], [3.499, 1.2, 24.072], [5.975, -0.694, 20.853], [0.912, -0.552, 22.968], [3.481, -0.768, 20.369], [2.351, -0.553, 24.493], [0.746, 2.607, 20.887], [-0.5, 8.199, 22.482], [4.792, 6.449, 24.438], [8.819, 6.708, 17.178], [4.521, 1.357, 20.334], [2.351, 2.952, 24.503], [3.5, 4.699, 24.072], [9.212, 4.812, 20.366], [4.751, 8.194, 22.479], [5.388, -0.391, 16.496], [8.126, 0.342, 17.576], [5.404, 4.576, 18.445], [-0.493, 4.694, 22.489], [5.771, 1.011, 18.879], [-0.458, -0.557, 24.441], [7.274, 8.196, 22.685], [3.329, 3.239, 15.337], [2.909, 8.202, 15.248], [3.473, 6.33, 19.846], [2.699, 1.522, 12.214], [6.574, 9.191, 15.531], [2.546, -0.252, 16.647], [4.816, 6.473, 16.762], [5.632, 8.323, 18.701], [5.33, 8.791, 14.382], [3.586, 5.677, 14.402], [3.656, 0.437, 14.255], [7.26, 7.789, 16.244], [8.274, 5.32, 15.681], [8.53, 2.915, 20.25], [7.086, 9.137, 12.018], [9.826, 0.527, 17.355], [3.887, -0.823, 15.534], [7.231, 3.036, 17.633], [7.171, 4.72, 14.477], [8.575, 5.276, 18.479]]}, "run_times": ["melt and quench of 2 cells with the learned potential PET-MAD, 64 runs (164 atoms): 2,034 to 4,594 s each on 4 vCPUs (AMD EPYC, Intel Xeon).", "r²SCAN relaxation, 128 runs (164 atoms): 271 to 3,019 s each on 16 vCPUs (AMD EPYC, Intel Xeon).", "HSE06 single point, 4 runs (164 atoms): 438 to 837 s each on 16 vCPUs (AMD EPYC, Intel Xeon)."]}